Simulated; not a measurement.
{"formula": "Ba6Sr5Ca", "space_group": "Immm", "property": "magnetic moments under pressure", "method": {"name": "r²SCAN, from cells of slightly less and more volume with the shape and atoms relaxed, at 0 K", "program": "dft", "known_error": "In our tests of r²SCAN on three strongly magnetic metals, the net moment's fall with pressure was within 12% of the measured one in two of them, but three times too small in YFe₂, and in 29 crystals whose d ln m/d ln V was 1 or more, another meta-GGA found no magnetic order in half, and typically differed by a factor of two in the rest."}, "caution": "The crystal's structure or ground state is in some doubt; see the notes after the results.", "values": {"log_moment_slope_with_log_volume": -0.1, "hydrostatic_bulk_modulus_GPa": 10.6}, "structure": {"cell": {"a": 6.974, "b": 9.933, "c": 21.011}, "sites": [["Ba", "4g", 0, 0.2561, 0], ["Ba", "8l", 0, 0.2469, 0.3363], ["Sr", "2b", 0, 0.5, 0.5], ["Sr", "4i", 0, 0, 0.1669], ["Sr", "4j", 0.5, 0, 0.3307], ["Ca", "2c", 0.5, 0.5, 0]], "relaxed_in": "r²SCAN", "starting_structure": "a calculated one from the Alexandria database"}, "ground_state": {"method": "r²SCAN", "program": "dft", "energy_above_hull_meV_per_atom": 2, "magnetic_order": "ferromagnetic", "kind_of_order_is_decided_in_this_method": false}, "notes_on_the_results": {"notes": ["With 2% less and more volume (steps of 0.02 in ln V), and the shape and atoms relaxed, in the same magnetic order, the pressure changes by +0.22 and −0.21 GPa, which is a bulk modulus of 10.6 GPa. Each 1% of volume changes a by 0.37%, b by 0.26% and c by 0.37%.", "The integral of the spin density's size, which is 0.54 μB per atom, changes by +0.20% when squeezed and by −0.18% when stretched, so d ln m/d ln V is −0.10. The net moment changes by +0.002 and 0.000 μB per formula unit.", "The remaining notes are on the crystal's structure and ground state.", "The magnetic order is undecided, since no order with opposed spins was tried. DFT often gives a metal weak moments that the real one lacks, so this one's may not be real."]}, "run_times": {"this_property": ["r²SCAN relaxation in a fixed cell, 6 runs (12 atoms, 135 k-points, spin-polarised): from 62 s (1 step) to 1.8 min (3 steps) on 16 vCPUs (AMD EPYC), summing to 8.2 min."]}}